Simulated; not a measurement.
{"material": "amorphous Nb₀.₉Si₀.₁O₂.₄₅ on monolayer MoS₂", "family": "amorphous insulators on monolayer channels", "design": {"channel": "MoS2", "host": "Nb", "guest": "Si", "share": 0.1, "nitrogen": 0}, "what": "one cell of amorphous Nb₀.₉Si₀.₁O₂.₄₅", "formula": "Nb26O71Si3", "method": "Quenched from the melt with the learned potential PET-MAD, which also gave the vibrations, and relaxed with its cell in r²SCAN (our DFT code). The gap with vibrations is from one snapshot, so its difference from the gap at rest is noisy. A gap is at Γ. It passes over one filled level for every 20 anions, and up to as many empty ones that are spread over fewer than ten atoms. The number of empty levels that are passed over is 0 in r²SCAN, 0 in HSE06, and in dielectric-dependent PBE0 0 at rest and 1 in the snapshot. So those four gaps may not all end on the same level. With no empty level passed over in each, and the same filled ones, the gaps would be 3.37, 4.40, 5.14 and 4.72 eV. Our DFT code is version 0.2.0, and VASP is version 6.6.1, in our patched build r10. PET-MAD gives forces in two ways, as the gradient of its energy and by a quicker direct prediction, which needn't agree with it. This cell was quenched with the gradient, and the glasses in the method's own check against measurements with the direct forces. The optical permittivity is from r²SCAN in VASP.", "check_against_measurements": {"summary": "This method failed its check, against 20 barriers for holes by photoemission on MoS₂ and WS₂ of one or more layers. A change of insulator was 1.31 eV off (root mean square), where 0.5 was allowed and predicting no change gives 1.28. The values were 1.0 eV off, and the worst, one each of TiO₂ and ZnO, 2.5 eV. Three changes of channel on silica were 0.95 eV off, against 0.57. Six conduction edges by internal photoemission were from 0.4 eV too low to 1.4 eV too high. These figures are from before hydrogen was tethered to the anions in the melt. The channel's gap, which the barrier for electrons subtracts, is unchecked, as are the density, the permittivity and the bonds.", "properties": {}}, "caveats": ["By our own rule, a cell is partly crystallised if its cations' strongest Bragg peak is over half a perfect crystal's. Glassy ones have 0.15 to 0.4 of it, and some lie between.", "The hybrid's gaps of these glasses can miss those of real films by about 2 eV either way. Silica's is 9.9 eV against a measured 8.9 (Afanas'ev and Stesmans, 2000)."], "quench_ps": 13.8, "partly_crystallised": false, "density_g_cm3": 3.767, "optical_permittivity_zz": 4.047, "gap_ev": {"r2scan": 3.37, "hse06": 4.404, "dielectric_dependent_pbe0": 5.141, "dielectric_dependent_pbe0_with_vibrations": 4.955}, "cations": {"Nb": {"anions_around": 5.269, "median_bond_angstrom": 1.927}, "Si": {"anions_around": 4.0, "median_bond_angstrom": 1.63}}, "largest_force_left_ev_angstrom": 0.063, "structure_from_learned_potential": {"lattice_angstrom": [[11.726, 0.0, 0.0], [0.0, 11.726, 0.0], [0.0, 0.0, 11.726]], "sites_fractional": [["Nb", 0.4809, 0.1308, 0.6567], ["O", 0.028, 0.6248, 0.3996], ["O", 0.4619, 0.502, 0.5321], ["O", 0.4339, 0.8453, 0.9755], ["Nb", 0.5209, 0.5429, 0.0785], ["Nb", 0.1333, 0.626, 0.2865], ["Si", 0.2031, 0.1737, 0.2902], ["Nb", 0.2394, 0.2393, 0.5702], ["O", 0.7546, 0.8289, 0.1068], ["O", 0.108, 0.4967, 0.1883], ["O", 0.7936, 0.171, 0.1248], ["Nb", 0.7163, 0.5134, 0.3039], ["O", 0.8636, 0.1757, 0.8572], ["O", 0.6187, 0.5147, 0.6952], ["O", 0.5657, 0.7798, 0.7118], ["Si", 0.965, 0.4347, 0.714], ["Nb", 0.9177, 0.8204, 0.1291], ["O", 0.4663, 0.9714, 0.64], ["Nb", 0.4023, 0.8186, 0.6686], ["O", 0.0299, 0.9396, 0.1257], ["O", 0.9287, 0.821, 0.9515], ["O", 0.3965, 0.716, 0.5551], ["O", 0.1812, 0.0371, 0.2781], ["O", 0.4702, 0.0896, 0.8515], ["O", 0.0805, 0.1257, 0.8318], ["Nb", 0.8152, 0.7819, 0.4211], ["O", 0.6295, 0.1281, 0.5864], ["O", 0.8626, 0.0792, 0.6181], ["Nb", 0.745, 0.207, 0.2718], ["Nb", 0.4478, 0.2936, 0.1663], ["Nb", 0.221, 0.4314, 0.8202], ["O", 0.3494, 0.742, 0.8002], ["O", 0.1834, 0.6721, 0.5667], ["O", 0.3038, 0.1323, 0.7018], ["Nb", 0.2951, 0.7079, 0.9496], ["Nb", 0.1934, 0.0252, 0.7558], ["O", 0.5852, 0.2615, 0.2275], ["Nb", 0.618, 0.5614, 0.532], ["O", 0.5813, 0.5582, 0.9302], ["O", 0.994, 0.6934, 0.1607], ["Nb", 0.7081, 0.5273, 0.8229], ["O", 0.7475, 0.6856, 0.826], ["O", 0.0516, 0.445, 0.8181], ["O", 0.7273, 0.4664, 0.4813], ["O", 0.757, 0.4035, 0.9191], ["O", 0.7834, 0.3623, 0.2881], ["Nb", 0.603, 0.8418, 0.0528], ["O", 0.0276, 0.9406, 0.7479], ["O", 0.1896, 0.323, 0.7011], ["O", 0.1808, 0.2051, 0.4218], ["O", 0.271, 0.9922, 0.8884], ["O", 0.0142, 0.4973, 0.5984], ["Nb", 0.4883, 0.2566, 0.8994], ["O", 0.5564, 0.7062, 0.1205], ["O", 0.6446, 0.2151, 0.9484], ["Nb", 0.9711, 0.1518, 0.7136], ["Nb", 0.4099, 0.0056, 0.987], ["O", 0.2007, 0.8035, 0.0338], ["O", 0.1886, 0.7825, 0.2647], ["O", 0.3291, 0.2204, 0.2523], ["O", 0.5294, 0.2634, 0.7434], ["O", 0.3999, 0.2061, 0.5385], ["O", 0.3078, 0.9902, 0.1107], ["O", 0.5481, 0.9856, 0.0903], ["O", 0.3747, 0.6152, 0.0506], ["O", 0.9325, 0.7792, 0.5239], ["Nb", 0.0793, 0.3607, 0.1039], ["O", 0.9428, 0.3031, 0.6763], ["Nb", 0.1812, 0.9123, 0.171], ["Nb", 0.7967, 0.2545, 0.9722], ["O", 0.2856, 0.5213, 0.6978], ["Nb", 0.3115, 0.5439, 0.5391], ["O", 0.6548, 0.1013, 0.3562], ["Nb", 0.0348, 0.6529, 0.5726], ["O", 0.7414, 0.9184, 0.468], ["O", 0.4143, 0.1811, 0.037], ["O", 0.8811, 0.8516, 0.291], ["Si", 0.6775, 0.8014, 0.7846], ["O", 0.6963, 0.7006, 0.5151], ["O", 0.2102, 0.5855, 0.899], ["O", 0.9354, 0.3359, 0.0481], ["O", 0.6484, 0.8685, 0.901], ["O", 0.5086, 0.3737, 0.0213], ["O", 0.4314, 0.4483, 0.1962], ["O", 0.5811, 0.5661, 0.3625], ["O", 0.8457, 0.4966, 0.739], ["O", 0.9973, 0.6997, 0.7281], ["O", 0.8479, 0.1655, 0.3955], ["Nb", 0.7493, 0.0754, 0.4928], ["O", 0.666, 0.5124, 0.1516], ["O", 0.2533, 0.9007, 0.6688], ["Nb", 0.931, 0.829, 0.7948], ["O", 0.1133, 0.2395, 0.2048], ["O", 0.8047, 0.643, 0.323], ["O", 0.1779, 0.3634, 0.9878], ["O", 0.2575, 0.396, 0.5132], ["O", 0.2544, 0.5802, 0.3732], ["O", 0.3567, 0.3518, 0.8606], ["O", 0.1057, 0.128, 0.6184], ["O", 0.787, 0.8699, 0.7305]]}, "structure_after_r2scan": {"lattice_angstrom": [[11.974, 0.193, -0.148], [0.193, 11.588, 0.199], [-0.148, 0.199, 11.558]], "sites_fractional": [["Nb", 0.4765, 0.1215, 0.6696], ["O", 0.0174, 0.613, 0.3882], ["O", 0.4596, 0.5161, 0.5195], ["O", 0.4337, 0.8372, 0.9841], ["Nb", 0.5345, 0.5263, 0.0834], ["Nb", 0.1201, 0.6223, 0.2755], ["Si", 0.2097, 0.1694, 0.2926], ["Nb", 0.2395, 0.2421, 0.5759], ["O", 0.7588, 0.8362, 0.0795], ["O", 0.1004, 0.4969, 0.1733], ["O", 0.795, 0.191, 0.1298], ["Nb", 0.7316, 0.5173, 0.3089], ["O", 0.8644, 0.1502, 0.8662], ["O", 0.6266, 0.519, 0.6841], ["O", 0.5619, 0.7725, 0.6943], ["Si", 0.9678, 0.4496, 0.7294], ["Nb", 0.9153, 0.8322, 0.1165], ["O", 0.442, 0.9654, 0.6359], ["Nb", 0.3962, 0.8121, 0.6678], ["O", 0.0302, 0.9461, 0.1144], ["O", 0.9302, 0.8251, 0.937], ["O", 0.3772, 0.7206, 0.5469], ["O", 0.1826, 0.0333, 0.2791], ["O", 0.4654, 0.0879, 0.8492], ["O", 0.0837, 0.1174, 0.8496], ["Nb", 0.7968, 0.8037, 0.4045], ["O", 0.6238, 0.0832, 0.6204], ["O", 0.8626, 0.1047, 0.619], ["Nb", 0.757, 0.2227, 0.2871], ["Nb", 0.4589, 0.2734, 0.176], ["Nb", 0.2307, 0.437, 0.8222], ["O", 0.3615, 0.735, 0.8068], ["O", 0.1695, 0.6687, 0.5524], ["O", 0.3, 0.1265, 0.7052], ["Nb", 0.3097, 0.7065, 0.9614], ["Nb", 0.1898, 0.0225, 0.7529], ["O", 0.593, 0.2182, 0.2363], ["Nb", 0.6125, 0.574, 0.5184], ["O", 0.578, 0.5407, 0.9272], ["O", 0.9876, 0.6995, 0.1537], ["Nb", 0.7041, 0.5279, 0.8214], ["O", 0.7299, 0.6885, 0.8371], ["O", 0.0656, 0.4715, 0.8205], ["O", 0.7357, 0.4833, 0.4821], ["O", 0.7529, 0.3945, 0.9154], ["O", 0.8179, 0.3668, 0.3034], ["Nb", 0.6051, 0.8356, 0.038], ["O", 0.0133, 0.9555, 0.7378], ["O", 0.1937, 0.3276, 0.7077], ["O", 0.1881, 0.1989, 0.4256], ["O", 0.2742, 0.9875, 0.8908], ["O", 0.9999, 0.5003, 0.5999], ["Nb", 0.496, 0.251, 0.9002], ["O", 0.5825, 0.6903, 0.1065], ["O", 0.6491, 0.2014, 0.9444], ["Nb", 0.9727, 0.1543, 0.7373], ["Nb", 0.4025, 0.0019, 0.9954], ["O", 0.2101, 0.7976, 0.0449], ["O", 0.1697, 0.7841, 0.2736], ["O", 0.3351, 0.2071, 0.2565], ["O", 0.5299, 0.2619, 0.7422], ["O", 0.3985, 0.2085, 0.5492], ["O", 0.3094, 0.9831, 0.1187], ["O", 0.5491, 0.9734, 0.0919], ["O", 0.3908, 0.6104, 0.0669], ["O", 0.9153, 0.7817, 0.5065], ["Nb", 0.0823, 0.3572, 0.0913], ["O", 0.95, 0.3124, 0.7141], ["Nb", 0.1757, 0.9108, 0.1721], ["Nb", 0.797, 0.2455, 0.9726], ["O", 0.2887, 0.5265, 0.6928], ["Nb", 0.3084, 0.5491, 0.5315], ["O", 0.6798, 0.2209, 0.442], ["Nb", 0.0239, 0.6537, 0.5581], ["O", 0.722, 0.9397, 0.4492], ["O", 0.421, 0.1714, 0.0396], ["O", 0.8681, 0.8668, 0.2741], ["Si", 0.6672, 0.8037, 0.7737], ["O", 0.6773, 0.716, 0.4925], ["O", 0.2297, 0.5845, 0.9088], ["O", 0.946, 0.3257, 0.0277], ["O", 0.627, 0.8804, 0.8799], ["O", 0.5189, 0.357, 0.0319], ["O", 0.4523, 0.4286, 0.2078], ["O", 0.5876, 0.5645, 0.3481], ["O", 0.8502, 0.5122, 0.7564], ["O", 0.9944, 0.7097, 0.7144], ["O", 0.8402, 0.1104, 0.3651], ["Nb", 0.7436, 0.0891, 0.5156], ["O", 0.6763, 0.4838, 0.1576], ["O", 0.2401, 0.8917, 0.6782], ["Nb", 0.9243, 0.8364, 0.7794], ["O", 0.121, 0.2417, 0.2052], ["O", 0.7946, 0.6597, 0.309], ["O", 0.1862, 0.3535, 0.983], ["O", 0.2589, 0.3974, 0.5141], ["O", 0.2436, 0.576, 0.3632], ["O", 0.3683, 0.3576, 0.8652], ["O", 0.1042, 0.1369, 0.6311], ["O", 0.7758, 0.8656, 0.7156]]}, "run_times": ["r²SCAN and HSE06 on the channel in our DFT code, 2 runs (3 to 12 atoms): 8 to 30 s each on 16 vCPUs (AMD EPYC, Intel Xeon).", "melt and quench of the film with PET-MAD, 16 runs (119 atoms): 1,344 to 2,400 s each on 4 vCPUs (AMD EPYC).", "relaxation of the sheet on the film with PET-MAD and D3, 16 runs (155 atoms): 226 to 376 s each on 4 vCPUs (AMD EPYC, Intel Xeon).", "r²SCAN+rVV10 relaxation of the stack in our DFT code, 16 runs (155 atoms): 56 to 129 s each on 16 vCPUs (AMD EPYC, Intel Xeon).", "melt, quench and vibrations of the glass with PET-MAD, on its energy's gradient, 6 runs (100 atoms): 3,051 to 4,441 s each on 4 vCPUs (AMD EPYC).", "r²SCAN relaxation of the glass in our DFT code, 6 runs (100 atoms): 142 to 610 s each on 16 vCPUs (AMD EPYC, Intel Xeon).", "levels of the glass in our DFT code, once with HSE06 and twice with dielectric-dependent PBE0, 6 runs (100 atoms): 265 to 625 s each on 16 vCPUs (AMD EPYC, Intel Xeon)."]}